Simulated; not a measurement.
{"material": "amorphous Hf₆₀Al₄₀ oxynitride with 50% N", "nominal_atomic_percent": {"Al": 16.39, "Hf": 24.59, "N": 29.51, "O": 29.51}, "how_its_cells_were_made": "The learned potential PET-MAD-S 1.6 cooled 6 melts of about 100 atoms (starting temperature 4100 to 4500 K) at 91 to 99 K/ps, with its pressure corrected to DFT's, to 45% of their starting temperature, and then to 300 K in a few ps. VASP, in r²SCAN+rVV10 without spin, then relaxed each glass's atoms and volume at 0 K. Springs kept the hot anions from pairing. So fast a quench leaves more disorder than a real glass has, and the composition may really crystallise or unmix.", "cells": 6, "density": {"method": "The volume that VASP's r²SCAN+rVV10 gave after the learned potential's quench.", "known_error": "It was 4% from the measured density (root mean square) in 45 oxide glasses and dense films.", "g_per_cm3": 7.85}, "thermal_conductivity": {"method": "Calculated by the harmonic theory of Allen and Feldman, in r²SCAN+rVV10 without spin, by our plane-wave PAW DFT code. That relaxed each cell's atoms again at its volume, to 0.003 eV/Å, and found its force constants by perturbation theory, at 500 eV and Γ. They were interpolated to 4×4×4 wavevectors, with the long-ranged forces of the Born charges. A mode's diffusivity sums its couplings to the others by the heat flux, and we gave that sum's delta function a Gaussian's standard deviation of 1.3 meV, which is four spacings of the lower half of the modes. The modes have Bose–Einstein statistics, and the structure is frozen at every temperature. Anharmonicity, the long free paths of sound waves, any electrons' heat and a film's interfaces are left out.", "known_error": "It usually reads low, and it failed its check on films. For about 55 bulk oxide glasses at room temperature, it gave a median 0.8 of the measured value, and 0.65 to 1.1 for eight in ten. About a quarter of those were measured as diffusivities, which we multiplied by our own heat capacities. For 19 oxide and nitride films the median was 0.8 too, but that range was 0.5 to 1.6, and it predicted the changes between one laboratory's films no better than assuming none. In–Zn and In–Ga–Zn oxides read 0.45 to 0.75, and no oxide of Hf or Zr could be checked. Other temperatures are nearly unchecked, and the cold values can be much lower still, as Si₃N₄'s was at 100 K.", "numerical_tests": "In tests on three to fourteen oxide cells each, other k-points, a higher cutoff or HSE06 moved the value at 300 K by under 2%. Twice the atoms moved Al₂O₃'s by 2%, and SiO₂'s by −1 ± 8%. VASP's force constants, with our own sum, agreed within 3% in two cells.", "at_300_k_w_per_m_k": 0.764, "its_standard_error_over_the_cells": 0.006, "by_cell_at_300_k_w_per_m_k": {"1": 0.759, "2": 0.794, "3": 0.752, "4": 0.763, "5": 0.749, "6": 0.764}, "thermal_diffusivity_at_300_k_mm2_per_s": 0.313, "by_temperature_w_per_m_k": {"100 K": 0.338, "150 K": 0.482, "200 K": 0.602, "250 K": 0.694, "300 K": 0.764, "400 K": 0.854, "500 K": 0.907, "600 K": 0.939}}, "minimum_thermal_conductivity": {"method": "Cahill and Pohl's formula, for comparison, with the speeds of sound from Voigt's averages of VASP's r²SCAN+rVV10 elastic constants. For those a learned potential proposed how the ions follow a strain.", "known_error": "For about 75 oxides and nitrides, the value at 300 K was a median 1.0 times the measured one, and 0.7 to 1.6 for eight in ten. Such cells' Young's moduli average about a fifth under the measured ones, so the speeds are probably a tenth low.", "longitudinal_and_transverse_speeds_km_per_s": [5.45, 2.92], "at_300_k_w_per_m_k": 1.0, "at_high_temperature_w_per_m_k": 1.2}, "thermodynamics": {"method": "Our harmonic sums over the same r²SCAN+rVV10 modes of our DFT code, at constant volume.", "known_error": "They weren't checked against measurements. They leave out anharmonicity, expansion, the glass transition and the configurational entropy.", "heat_capacity_j_per_g_k": {"100 K": 0.12, "150 K": 0.183, "200 K": 0.236, "250 K": 0.279, "300 K": 0.311, "400 K": 0.354, "500 K": 0.379, "600 K": 0.395}, "vibrational_entropy_at_300_k_j_per_k_and_mole_of_atoms": 17.9, "zero_point_energy_mev_per_atom": 76.7}, "vibrations": {"method": "Our sums over the same harmonic r²SCAN+rVV10 modes and Allen–Feldman diffusivities of our DFT code, with the cells pooled. A participation ratio is 1 where all atoms share a mode's energy equally.", "known_error": "They weren't checked against measurements. In four cells of various glasses, VASP's wavenumbers agreed within about 5 cm⁻¹ (root mean square). So small a cell describes the lowest band poorly, and overstates a localised mode's participation ratio.", "columns": ["per cent of the modes", "their mean diffusivity in mm²/s", "per cent of the conductivity at 300 K", "their mean participation ratio at Γ", "per cent of the infrared intensity at Γ, by the Born charges of every cell"], "by_wavenumber_per_cm": {"0 to 50": [1.2, 0.936, 5.1, 0.1, 0.1], "50 to 100": [6.9, 0.447, 13.7, 0.19, 0.6], "100 to 150": [9.6, 0.328, 13.7, 0.2, 1.3], "150 to 200": [7.3, 0.274, 8.5, 0.27, 2.6], "200 to 250": [6.5, 0.255, 6.8, 0.32, 4.5], "250 to 300": [6.2, 0.275, 6.6, 0.35, 6.5], "300 to 350": [6.4, 0.302, 7.1, 0.35, 7.7], "350 to 400": [6.5, 0.314, 7.1, 0.36, 8.0], "400 to 450": [6.5, 0.303, 6.3, 0.34, 9.0], "450 to 500": [6.4, 0.295, 5.6, 0.33, 9.5], "500 to 550": [6.1, 0.29, 4.8, 0.32, 9.7], "550 to 600": [5.9, 0.275, 4.0, 0.3, 11.4], "600 to 650": [5.2, 0.275, 3.2, 0.28, 8.9], "650 to 700": [4.7, 0.277, 2.6, 0.27, 5.4], "700 to 750": [4.4, 0.262, 2.0, 0.24, 5.3], "750 to 800": [4.1, 0.245, 1.6, 0.21, 3.6], "800 to 850": [3.1, 0.214, 0.9, 0.15, 2.6], "850 to 900": [2.2, 0.144, 0.4, 0.09, 1.9], "900 to 950": [0.9, 0.076, 0.1, 0.04, 1.1], "950 to 1000": [0.2, 0.023, 0.0, 0.02, 0.2]}}, "dielectric_response": {"method": "Perturbation theory in r²SCAN+rVV10 by our DFT code, on a shifted 2×2×2 mesh, with the ions' part from the harmonic modes at Γ. One soft mode can dominate that part in a cell, so these are medians over every cell.", "known_error": "These weren't themselves checked against measurements. In 356 oxide cells both constants were a median 2% above those of a method in VASP, whose static constant erred by about 25% against measured oxides. That one was 1.6 to 1.8 times too high for five of nine films with much La or Zr, and only 0.4 to 0.6 of the four highest measured constants, those of Nb₂O₅, SrTa₂O₆, LaLuO₃ and a bismuth borate.", "electronic_dielectric_constant": 5.18, "static_dielectric_constant": 19.7, "mean_born_charges_e": {"Al": 2.94, "Hf": 4.62, "N": -3.0, "O": -2.48}}, "run_times": ["r²SCAN+rVV10 relaxation, perturbation theory with a field and Allen–Feldman sums in our DFT code, 6 runs (100 atoms): 585 to 821 s each on 16 vCPUs (AMD EPYC)."]}